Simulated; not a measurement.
{"formula": "Eu4OBr6", "space_group": "P6_3mc", "property": "piezoelectric response", "method": {"name": "r²SCAN+rVV10, from the Berry phases and stresses of strained cells, the Born charges and the vibrations at Γ, at 0 K, with those charges from Berry phases, and with the electronic permittivity in HSE06, in its magnetic order", "program": "dft", "known_error": "In our tests of r²SCAN on three crystals like wurtzite, d₃₃ was 2 to 20% from the measured one, and a soft crystal's coefficients, or those whose electrons' and atoms' parts largely cancel, can be much further off; none of those tests was on a magnet."}, "notes": ["The coefficients are the independent ones of one domain, in Voigt's notation, with x along a and y in the plane of a and b. e is for a held strain, and d for a free crystal. Both change sign in the inverted crystal.", "The remaining notes are on the crystal's structure and ground state.", "r²SCAN can make the volume of a compound of divalent Eu 5% too small.", "r²SCAN puts europium's filled 4f states too high, so the real gap may be much wider than r²SCAN's.", "r²SCAN+rVV10 can choose the wrong magnetic order, or give one to a crystal that really has none."], "structure": {"cell": {"a": 9.734, "c": 7.421}, "sites": [["Eu", "2b", "1/3", "2/3", 0], ["Eu", "6c", 0.2002, 0.7998, 0.4151], ["O", "2b", "1/3", "2/3", 0.3149], ["Br", "6c", 0.1376, 0.8624, 0.028], ["Br", "6c", 0.4668, 0.5332, 0.7102]], "relaxed_in": "r²SCAN+rVV10", "starting_structure": "a measured one from the Crystallography Open Database"}, "values": {"largest_longitudinal_e_C_per_m2": 0.17, "largest_longitudinal_d_pC_per_N": 4.6, "largest_shear_d_pC_per_N": 5.3, "size_of_hydrostatic_d_pC_per_N": 0.9, "largest_longitudinal_g_mV_m_per_N": 59.7, "largest_thickness_coupling_k2_percent": 0.6, "largest_shear_thickness_coupling_k2_percent": 0.6, "largest_clamped_film_e31f_C_per_m2": 0.13, "largest_harvesting_figure_GPa": 0.21, "e_C_per_m2": {"e15": 0.02, "e31": 0.05, "e33": -0.17}, "d_pC_per_N": {"d15": 1.4, "d31": 1.8, "d33": -4.6}, "elastic_constants_GPa": {"C11": 62.9, "C12": 29.6, "C13": 25.4, "C33": 56.5, "C44": 14.0}}, "ground_state": {"method": "r²SCAN+rVV10", "program": "dft", "energy_above_hull_meV_per_atom": 0, "magnetic_order": "ferromagnetic"}, "notes_on_the_results": {"notes": ["Perturbation theory here doesn't take r²SCAN with spin, so the electronic permittivity, on which k² and g rest in part, is HSE06's. In our tests HSE06's electronic permittivity was 5% below the measured one in MnO, but 20 and 51% above it in two compounds of Eu.", "The longitudinal e is largest in size along c, at −0.17 C/m². Of that, +0.02 comes from the electrons with the atoms held, and −0.19 from the atoms' shifts, to which the vibration at 107 cm⁻¹ (70% Br and 30% Eu, by kinetic energy) gives −0.25.", "A plate's most nearly longitudinal thickness vibration has a coupling k² of up to 0.6%, with the plate's normal along c. Along it, the static permittivity with the cell held is 8.6, and the stiffness against stretching is 56 GPa. A shear thickness vibration's k² is up to 0.6%, with the normal along any direction 34° from c. Its motion is along (x, y, z) = (0.83, 0.00, −0.56) if the normal lies between x and z, with an e of 0.09 C/m² in size and a stiffness at zero field of 16.7 GPa. The static permittivity along that normal is 8.6.", "In a film that its substrate holds in the plane, the transverse coefficient e₃₁,f, which is the charge on its faces for a stretch in the plane, is up to 0.13 C/m² in size, with the film's normal along c. With that normal, e₃₁,f is +0.13 C/m² for any stretch in the plane. Of the +0.13, −0.01 comes from the electrons with the atoms held, and +0.14 from the atoms' shifts, to which the vibration at 81 cm⁻¹ (87% Br and 12% Eu, by kinetic energy) gives +0.15. The harvesting figure e₃₁,f²/ε is up to 0.21 GPa, with the normal along c, where the film's relative permittivity is 8.7.", "In size, the largest longitudinal d is 4.6 pC/N, along c. The largest voltage coefficient g of a plate with electrodes on its faces, which is d over the free crystal's permittivity, both along its normal, is 59.7 mV m/N, along c. The largest shear coefficient of any cut is 5.3 pC/N in size, with the field along any direction 33° from c, and the shear in a plane that contains the field. The hydrostatic coefficient, which is the polarisation that an equal pressure on all sides gives, is 0.9 pC/N in size. For a field along the polar axis, in whichever sense gives the larger result, the least of the three principal strain coefficients is −1.8 pC/N.", "For comparison, the crystal was relaxed again and calculated wholly in PBEsol, with a U of 8.8 eV on Eu, without dispersion forces. Its volume there is 0.3% larger. Its gap on the k-mesh is then 3.68 eV. That gives a largest longitudinal e of 0.15 C/m² and d of 4.5 pC/N. That relaxation, and any run in PBEsol with phonons or Berry phases, count in this record's times, but not in its values."]}, "run_times": {"this_property": ["r²SCAN+rVV10 finite-difference Γ-point phonons with their ground state (22 atoms, 80 k-points, spin-polarised): 15 min on 16 vCPUs (AMD EPYC).", "r²SCAN+rVV10 single point with Berry-phase polarisation, 22 runs (22 atoms, 80 k-points, spin-polarised): 27 to 94 s each on 16 vCPUs, summing to 23 min.", "HSE06 single point (22 atoms, 3×3×3 k-mesh, spin-polarised): 1.7 min on 16 vCPUs (AMD EPYC).", "HSE06 DFPT permittivity and Born charges with their ground state (22 atoms, 3×3×3 k-mesh, further k-points of its own for the field's response, spin-polarised): 15 min on 32 vCPUs (AMD EPYC).", "PBEsol+U single point, 2 runs (22 atoms, spin-polarised): 42 s (3×3×3 k-mesh) and 59 s (80 k-points) on 4 vCPUs (AMD EPYC).", "PBEsol+U relaxation (22 atoms, 3×3×3 k-mesh, spin-polarised, 4 steps): 22 s on 16 vCPUs (AMD EPYC).", "PBEsol+U single point with band energies, 2 runs (22 atoms, 80 k-points, spin-polarised): 53 s (bands at 40 k-points) and 60 s (bands at 26 k-points) on 16 vCPUs (AMD EPYC).", "PBEsol+U DFPT Γ-point phonons, permittivity and Born charges with their ground state (22 atoms, 3×3×3 k-mesh, further k-points of its own for the field's response, spin-polarised): 3.0 min on 16 vCPUs (AMD EPYC).", "PBEsol+U single point with Berry-phase polarisation, 3 runs (22 atoms, 36 k-points, spin-polarised): 55 to 59 s each on 4 vCPUs (AMD EPYC), summing to 2.8 min.", "PBEsol+U single point with Berry-phase polarisation, 2 runs (22 atoms, 36 k-points, spin-polarised): 26 to 48 s each on 16 vCPUs (AMD EPYC).", "Together these used 21 vCPU-hours."]}}